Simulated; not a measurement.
{"formula": "Na2NbReO6", "space_group": "P2_1/c", "property": "orbital make-up of the electronic states", "method": {"name": "r²SCAN, with Löwdin's projections of the states", "program": "our DFT code", "known_error": "In our tests on 61 crystals, our DFT code and VASP agreed within 0.05 eV on a centre and 1 point on a share nine times in ten, but another choice of orbitals often changes a share by 10 to 60% of itself, and typically moves a centre by 0.1 eV, or by 0.3 for an early metal's d and 0.7 for a metal's p."}, "notes": ["Our DFT code projects the states on free atoms' orbitals, made orthogonal by Löwdin's method, and our own script averages over energy, so counts and shares are approximate.", "A shell's centre is the mean energy of the middle 80% of its filled states, over all its element's atoms, and its marks are the means around their 10% and 90% points. Its count includes its share of the bonds, so a formally empty shell has one too.", "What a shell has below the lowest energy that is counted, as in the 2s bands of N, O and F, is left out, so its count can be short.", "Energies are from the Fermi level, and states are counted down to −12 eV. A shell may have gaps between its marks, so its centre is a mean and needn't be a level. Weight in a distant band can pull a mark far out, and the centre too.", "Densities of states are of both spins, and are converged to about 5%, except beside narrow peaks and in dips. Those at the Fermi level are averaged over about 0.1 eV, so beside a steep edge they take in its tail.", "The rest of the states lies in shells that aren't named, such as most elements' outer s, or in no orbital, as between the atoms. Most metals' empty p shells aren't projected on, so their neighbours' counts and shares take in part of that weight.", "These states are calculated without spin–orbit coupling, which would split Re 5d.", "The remaining notes are on the crystal's structure and ground state.", "Without a U, r²SCAN can turn an insulating oxide or halide with moments into a metal.", "The magnetic orders were compared without spin–orbit coupling, which is strong on Re, and can change which is lowest.", "r²SCAN can give a metal moments that are too large, or that the real one lacks, and can choose the wrong order."], "values": {"filled_shells": {"Nb 4d": {"electrons_per_atom": 2.7, "centre_eV": -5.78, "lower_mark_eV": -8.3, "upper_mark_eV": -1.3}, "Re 5d": {"electrons_per_atom": 4.3, "centre_eV": -5.63, "lower_mark_eV": -8.2, "upper_mark_eV": -0.5}, "O 2p": {"electrons_per_atom": 4.9, "centre_eV": -5.07, "lower_mark_eV": -7.7, "upper_mark_eV": -3.1}}, "states_at_the_fermi_level_per_eV_per_atom": 0.2, "mean_states_per_eV_per_atom_in_ranges_from_the_fermi_level": {"−1.5 to 0 eV": 0.13, "−0.3 to 0 eV": 0.17, "0 to 0.3 eV": 0.34, "0 to 1.5 eV": 0.27}, "shares_at_the_fermi_level_percent": {"Re 5d": 53, "O 2p": 34, "Nb 4d": 10, "the rest": 3}, "states_at_the_fermi_level_per_eV_per_atom_of_its_element": {"Nb 4d": 0.19, "Re 5d": 1.09, "O 2p": 0.11}}, "structure": {"cell": {"a": 5.44, "b": 5.466, "c": 9.465, "beta": 125.08}, "sites": [["Na", "4e", 0.2507, 0.018, 0.7499], ["Nb", "2a", 0, 0, 0], ["Re", "2d", 0.5, 0, 0.5], ["O", "4e", 0.2057, 0.0079, 0.2538], ["O", "4e", 0.2428, 0.7114, 0.0242], ["O", "4e", 0.3135, 0.219, 0.0242]], "relaxed_in": "r²SCAN", "starting_structure": "a calculated one from the Open Quantum Materials Database"}, "ground_state": {"method": "r²SCAN", "program": "our DFT code", "energy_above_hull_meV_per_atom": 16, "magnetic_order": "antiferromagnetic"}, "notes_on_the_results": {"notes": ["Within 1.5 eV of the Fermi level the density of states, per eV and atom and averaged over about 0.1 eV, is highest (0.40) at +0.25 eV. It stays above half of that from −0.03 to +1.38 eV. Unaveraged, it is under 0.002, as in a gap or a very light band, from about −2.67 to −1.27 eV."]}, "run_times": {"this_property": ["Our DFT code, r²SCAN single point with density of states (40 atoms, 112 k-points, 768-point k-mesh for the density of states, spin-polarised): 3.4 min on 16 vCPUs (Intel Xeon)."]}}